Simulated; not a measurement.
{"formula": "Cu3TeS2", "space_group": "C2/m", "property": "band gap", "method": {"name": "HSE06, without phonons or spin–orbit coupling", "program": "dft", "known_error": "In our tests HSE06 closed several narrow gaps, of up to 0.3 eV, and an optical one of 0.75 eV. A zero can also be false where the real crystal has a lower symmetry."}, "notes": ["The calculation keeps the crystal's symmetry, so it could miss a gap that needs orbitals or charges to order, or atoms to pair."], "values": {"band_gap_eV": 0.0, "band_gap_with_spin_orbit_eV": null}, "structure": {"cell": {"a": 20.354, "b": 3.912, "c": 6.008, "beta": 106.37}, "sites": [["Cu", "4i", 0.0542, 0, 0.405], ["Cu", "4i", 0.2666, 0, 0.8222], ["Cu", "4i", 0.3893, 0, 0.1337], ["Te", "4i", 0.3752, 0, 0.6823], ["S", "4i", 0.0572, 0, 0.7924], ["S", "4i", 0.2892, 0, 0.2484]], "relaxed_in": "r²SCAN", "starting_structure": "a calculated one from the Alexandria database"}, "ground_state": {"method": "r²SCAN", "program": "dft", "energy_above_hull_meV_per_atom": 70, "band_gap_eV": 0.0, "band_gap_with_spin_orbit_eV": 0.0, "magnetic_order": "none"}, "notes_on_the_results": {"notes": ["HSE06 with spin–orbit coupling wasn't run, since so plain a metal would have no gap with it either."]}, "run_times": {"this_property": ["HSE06 single point with band energies (12 atoms, 100 k-points, bands at 11 k-points): 7.2 min on 16 vCPUs (AMD EPYC).", "HSE06 single point (12 atoms, 100 k-points): 3.6 min on 16 vCPUs (AMD EPYC).", "Together these used 2.9 vCPU-hours."]}}